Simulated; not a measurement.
{"formula": "LiTlThSe3", "space_group": "Cmcm", "property": "orbital make-up of the electronic states", "method": {"name": "r²SCAN+rVV10, with Löwdin's projections of the states", "program": "our DFT code", "known_error": "In our tests on 61 crystals, our DFT code and VASP agreed within 0.05 eV on a centre and 1 point on a share nine times in ten, but another choice of orbitals often changes a share by 10 to 60% of itself, and typically moves a centre by 0.1 eV, or by 0.3 for an early metal's d and 0.7 for a metal's p."}, "notes": ["Our DFT code projects the states on free atoms' orbitals, made orthogonal by Löwdin's method, and our own script averages over energy, so counts and shares are approximate.", "A shell's centre is the mean energy of the middle 80% of its filled states, over all its element's atoms, and its marks are the means around their 10% and 90% points. Its count includes its share of the bonds, so a formally empty shell has one too.", "Energies are from the valence-band top, and states are counted down to −12 eV, or −17 for Tl 6s, Tl 6p, Th 6d and Se 4p. A shell may have gaps between its marks, so its centre is a mean and needn't be a level. Weight in a distant band can pull a mark far out, and the centre too.", "The shares of the highest filled and the lowest empty state are means over any states that are degenerate with them. Those within 0.3 eV can differ, since a flatter band nearby can outweigh that state.", "In reality the 5f states of Th are much changed by spin–orbit coupling and by correlation, which are left out, so their figures are only a rough guide.", "The rest of the states lies in shells that aren't named, such as most elements' outer s, or in no orbital, as between the atoms. Most metals' empty p shells aren't projected on, so their neighbours' counts and shares take in part of that weight.", "The d shell of Th is wide enough to take in part of the neighbours' states, so its weight in the filled states can be too high.", "The f shell of Th is empty in the free atom, so its count is mixed in from other states, and its weight in the filled states depends much on the projection.", "r²SCAN puts the empty f levels of Th too low, so their share of the lowest empty states can be too high.", "These states are calculated without spin–orbit coupling, which would split Se 4p, Th 5f, Th 6d and Tl 6p.", "The remaining notes are on the crystal's structure and ground state.", "The gap in r²SCAN+rVV10 is typically 20 to 30% too narrow, by our tests."], "structure": {"cell": {"a": 4.308, "b": 13.811, "c": 11.199}, "sites": [["Li", "4c", 0, 0.4577, 0.25], ["Tl", "4c", 0, 0.7406, 0.25], ["Th", "4a", 0, 0, 0], ["Se", "4c", 0, 0.0604, 0.25], ["Se", "8f", 0, 0.3661, 0.0555]], "relaxed_in": "r²SCAN+rVV10", "starting_structure": "a calculated one from the Open Quantum Materials Database"}, "values": {"filled_shells": {"Tl 6s": {"electrons_per_atom": 1.9, "centre_eV": -4.06, "lower_mark_eV": -5.1, "upper_mark_eV": -0.8}, "Tl 6p": {"electrons_per_atom": 0.9, "centre_eV": null, "lower_mark_eV": null, "upper_mark_eV": -1.1}, "Th 6d": {"electrons_per_atom": 2.3, "centre_eV": null, "lower_mark_eV": null, "upper_mark_eV": -1.1}, "Th 5f": {"electrons_per_atom": 0.6, "centre_eV": -1.06, "lower_mark_eV": -3.9, "upper_mark_eV": -0.4}, "Se 4p": {"electrons_per_atom": 4.6, "centre_eV": -1.6, "lower_mark_eV": -3.0, "upper_mark_eV": -0.6}}, "shares_within_0.3_eV_of_the_valence_band_top_percent": {"Se 4p": 75, "Tl 6s": 12, "Th 5f": 8, "Th 6d": 1, "Tl 6p": 1, "the rest": 2}, "shares_within_0.3_eV_of_the_conduction_band_bottom_percent": {"Th 6d": 55, "Th 5f": 16, "Tl 6p": 15, "Se 4p": 6, "the rest": 9}, "shares_of_the_highest_filled_state_percent": {"Se 4p": 69, "Tl 6s": 19, "Th 5f": 10, "the rest": 2}, "shares_of_the_lowest_empty_state_percent": {"Th 6d": 61, "Tl 6p": 11, "Se 4p": 10, "the rest": 19}}, "ground_state": {"method": "r²SCAN+rVV10", "program": "our DFT code", "energy_above_hull_meV_per_atom": 21, "magnetic_order": "none"}, "notes_on_the_results": {"notes": ["Part of Tl 6p lies far down, among the s bands, which pull its lower mark down to −11.6 eV, and can pull its centre too, which comes out at −3.34 eV, so neither is given as a value.", "Part of Th 6d lies far down, among the s bands, which pull its lower mark down to −11.2 eV, and can pull its centre too, which comes out at −3.07 eV, so neither is given as a value."]}, "run_times": {"this_property": ["Our DFT code, r²SCAN+rVV10 single point with density of states (12 atoms, 108 k-points, 980-point k-mesh for the density of states): 24 s on 16 vCPUs (AMD EPYC)."]}}